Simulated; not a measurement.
{"formula": "Sr2ErMoO6", "space_group": "P2_1/c", "property": "band gap and magnetic moments under pressure", "method": {"name": "r²SCAN+U (U = 2.7 eV on Mo), from cells of slightly less and more volume with the shape and atoms relaxed, at 0 K", "program": "our DFT code", "known_error": "In our tests of r²SCAN on nine mostly stiff crystals without moments, the gap's dE/d ln V was on average 1.0 eV from the measured one and its dE/dP 7 meV per GPa, though a soft crystal's error per GPa can be many times that, and those tests say nothing of a magnet's slopes; none of those tests used our PAW files with 4f in the core."}, "notes": ["The remaining notes are on the crystal's structure and ground state.", "Er is calculated as trivalent, with its 4f electrons held in the core, so their moment and levels are left out. Its PAW file is pslibrary's, regenerated with an added f projector that was set by agreement with VASP.", "The gap in r²SCAN+U may be too narrow, but a U on Mo or W can also open a gap in a crystal that is really a metal.", "r²SCAN+U can choose the wrong magnetic order, or give one to a crystal that really has none.", "A U can give moments to a compound with one d electron that really has none, as it does the metal SrVO₃, and VO₂, whose ions really pair."], "caution": "Some of these results are doubtful; see the notes after them.", "structure": {"cell": {"a": 5.75, "b": 5.797, "c": 10.004, "beta": 124.53}, "sites": [["Sr", "4e", 0.2561, 0.0351, 0.7522], ["Er", "2a", 0, 0, 0], ["Mo", "2d", 0.5, 0, 0.5], ["O", "4e", 0.1916, 0.018, 0.2622], ["O", "4e", 0.2623, 0.6907, 0.0329], ["O", "4e", 0.3426, 0.2191, 0.0389]], "relaxed_in": "r²SCAN+U (U = 2.7 eV on Mo)", "starting_structure": "a calculated one from the Materials Project"}, "values": {"gap_slope_with_pressure_meV_per_GPa": null, "gap_slope_with_log_volume_eV": null, "least_direct_gap_slope_with_log_volume_eV": null, "log_moment_slope_with_log_volume": 0.64, "hydrostatic_bulk_modulus_GPa": 150}, "ground_state": {"method": "r²SCAN+U", "program": "our DFT code", "energy_above_hull_meV_per_atom": 0, "band_gap_eV": 0.9, "magnetic_order_without_4f_moments": "ferromagnetic"}, "notes_on_the_results": {"notes": ["With 2% less and more volume (steps of 0.02 in ln V), and the shape and atoms relaxed, in the same magnetic order, the pressure changes by +3.12 and −2.87 GPa, which is a bulk modulus of 150 GPa. Each 1% of volume changes a by 0.29%, b by 0.36% and c by 0.35%, and the angles too.", "The r²SCAN+U gap changes by +15 meV when squeezed and by −2 meV when stretched. Those make no single slope. The squeezed side alone gives a dE/d ln V of −0.77 eV and the stretched side −0.12, and neither counts as a result.", "The least direct gap changes by +9 meV when squeezed and by +14 meV when stretched. Those make no single slope. The squeezed side alone gives a dE/d ln V of −0.46 eV and the stretched side 0.69, and neither counts as a result.", "The integral of the spin density's size, which is 0.12 μB per atom, changes by −1.42% when squeezed and by +1.13% when stretched, so d ln m/d ln V is 0.64. The net moment doesn't change."]}, "run_times": {"this_property": ["Our DFT code, r²SCAN+U relaxation in a fixed cell, 7 runs (20 atoms, 150 k-points, spin-polarised): from 37 s (2 steps) to 1.7 min (7 steps) on 16 vCPUs (AMD EPYC), summing to 9.3 min.", "Our DFT code, r²SCAN+U single point with band energies, 3 runs (20 atoms, 150 k-points, bands at 61 k-points, spin-polarised): 32 to 35 s each on 16 vCPUs (AMD EPYC), summing to 99 s.", "Together these used 2.9 vCPU-hours."]}}